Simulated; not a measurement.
{"formula": "Fr3Sb", "space_group": "Fm-3m", "property": "spin–orbit splittings at the band edges", "method": {"name": "r²SCAN with spin–orbit coupling", "program": "dft", "known_error": "In our tests on 11 semiconductors with no atom heavier than tellurium, r²SCAN's split-off energies were typically 5% under the measured ones (in Carrier and Wei, arXiv:cond-mat/0403409), while its gaps are usually too narrow, and its spin splittings have had only one test against measurement (Sakano et al., arXiv:1205.3005)."}, "notes": ["The bands, and so the gap, were made self-consistent with spin–orbit coupling, with no atom moved.", "The crystal has an inversion, which with time reversal keeps every level twofold, so no band's spins are split.", "The remaining notes are on the crystal's structure and ground state.", "Nearly all the compounds of Fr from which the hull is built are copies of like elements' compounds, so a missing competing phase is likelier than usual.", "Without spin–orbit coupling, a narrow gap in r²SCAN+rVV10 of a compound of Sb, Te, Hg or Tl can be too wide as well as too narrow."], "values": {"r²SCAN_gap_without_the_coupling_eV": 0.64, "r²SCAN_gap_with_the_coupling_eV": 0.61, "valence_top_at": "X", "conduction_bottom_at": "Γ", "valence_spin_splitting_meV": 0, "valence_spin_splitting_coefficient_α_eV_Å": 0, "conduction_spin_splitting_meV": 0, "conduction_spin_splitting_coefficient_α_eV_Å": 0}, "structure": {"cell": {"a": 9.302}, "sites": [["Fr", "4a", 0, 0, 0], ["Fr", "8c", 0.25, 0.25, 0.25], ["Sb", "4b", 0.5, 0.5, 0.5]], "relaxed_in": "r²SCAN+rVV10", "starting_structure": "a guess, made by putting other elements into another crystal's structure, with its cell estimated from like compounds, by learned potentials and a fit to DFT's volumes"}, "ground_state": {"method": "r²SCAN+rVV10", "program": "dft", "energy_above_hull_meV_per_atom": 0, "magnetic_order": "none"}, "notes_on_the_results": {"notes": ["Without the coupling, neither edge is a threefold level that lies clear of the other bands, so no split-off energy is given."]}, "run_times": {"this_property": ["r²SCAN single point, 2 runs (4 atoms): 4 s (4×4×4 k-mesh) and 9 s (6×6×6 k-mesh) on 4 vCPUs (Intel Xeon).", "r²SCAN single point with band energies, 2 runs (4 atoms, 5×5×5 k-mesh): 5 s (bands at 5 k-points) and 9 s (bands at 29 k-points) on 4 vCPUs (Intel Xeon).", "r²SCAN+SOC single point with band energies (4 atoms, 4×4×4 k-mesh, with a search for the band edges over many further k-points): 46 s on 16 vCPUs (Intel Xeon).", "Together these used 14 vCPU-minutes."]}}